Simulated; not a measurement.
{"series": "A free film of a compound in the phase polar orthorhombic (Pca2₁) with (111) faces, 5 layers of cations thick, at +3% biaxial strain, with 1 × (OH⁻ added on the polarisation's positive face and H⁺ added on its negative one) in the cell", "what_changes": "the compound", "about": "These values are gathered from the members' own records, and the series may have further members that aren't given here. A pair of members is compared in the methods that have both. The methods disagree on it if two put it in opposite orders, each by more than any stated margin, and it's otherwise too close to tell if one is within that margin. Signs are counted likewise. A percentage is null where the mean size is within the margin. Agreement between methods doesn't show that they're right.", "quantities": [{"quantity": "the mean surface energy of its two faces, against free H2O at 0 K, in J/m²", "methods_and_checks": ["Single points, in VASP unless another code is named, on r²SCAN+rVV10 structures that the learned potential PET-MAD searched, at 0 K with static nuclei. One-shot HSE06 is HSE06's energy and levels on r²SCAN+rVV10's orbitals, without self-consistency. It hasn't been checked against measurements. A search with twice the effort, from another seed, found a lower form, by over 0.02 J/m², in 3 of 34 films with an ending or moved ions that keep their phase. The largest gain was 0.09 J/m², or 8% of their mean surface energy. The records give the forms so found, but a film with no such start may have missed as much."], "members": [{"member": "HfO2", "r²SCAN+rVV10": 1.411, "r²SCAN": 1.198, "PBEsol": 1.123, "LDA": 1.283, "one-shot HSE06": 1.108}, {"member": "ZrO2", "r²SCAN+rVV10": 1.292, "r²SCAN": 1.098, "PBEsol": 1.048, "LDA": 1.209, "one-shot HSE06": 1.041}, {"member": "Hf0.5Zr0.5O2", "note": "Its faces have over 11 μC/cm² of uncancelled charge."}], "agreement": {"margin": 0.02, "all methods": {"on_each_member's_sign": {"agree": 2, "disagree": 0}, "on_each_pair's_order": {"agree": 1, "disagree": 0}}, "r²SCAN against r²SCAN+rVV10": {"on_each_member's_sign": {"agree": 2, "disagree": 0}, "on_each_pair's_order": {"agree": 1, "disagree": 0}, "mean_difference": -0.204, "mean_absolute_difference_as_percent_of_the_mean_size": 15.1, "mean_absolute_difference_in_changes_between_members_as_percent_of_their_mean_size": 16.0}, "PBEsol against r²SCAN+rVV10": {"on_each_member's_sign": {"agree": 2, "disagree": 0}, "on_each_pair's_order": {"agree": 1, "disagree": 0}, "mean_difference": -0.266, "mean_absolute_difference_as_percent_of_the_mean_size": 19.7, "mean_absolute_difference_in_changes_between_members_as_percent_of_their_mean_size": 37.0}, "LDA against r²SCAN+rVV10": {"on_each_member's_sign": {"agree": 2, "disagree": 0}, "on_each_pair's_order": {"agree": 1, "disagree": 0}, "mean_difference": -0.106, "mean_absolute_difference_as_percent_of_the_mean_size": 7.8, "mean_absolute_difference_in_changes_between_members_as_percent_of_their_mean_size": 37.8}, "one-shot HSE06 against r²SCAN+rVV10": {"on_each_member's_sign": {"agree": 2, "disagree": 0}, "on_each_pair's_order": {"agree": 1, "disagree": 0}, "mean_difference": -0.277, "mean_absolute_difference_as_percent_of_the_mean_size": 20.5, "mean_absolute_difference_in_changes_between_members_as_percent_of_their_mean_size": 43.7}}}, {"quantity": "the film's energy over the compound's usual crystal, against free H2O at 0 K, in meV per cation", "methods_and_checks": ["Single points, in VASP unless another code is named, on r²SCAN+rVV10 structures that the learned potential PET-MAD searched, at 0 K with static nuclei. One-shot HSE06 is HSE06's energy and levels on r²SCAN+rVV10's orbitals, without self-consistency. It hasn't been checked against measurements. A search with twice the effort, from another seed, found a lower form, by over 0.02 J/m², in 3 of 34 films with an ending or moved ions that keep their phase. The largest gain was 0.09 J/m², or 8% of their mean surface energy. The records give the forms so found, but a film with no such start may have missed as much."], "members": [{"member": "HfO2", "r²SCAN+rVV10": 532.3, "r²SCAN": 473.1, "PBEsol": 457.1, "LDA": 529.2, "one-shot HSE06": 460.0}, {"member": "ZrO2", "r²SCAN+rVV10": 485.9, "r²SCAN": 430.8, "PBEsol": 435.5, "LDA": 503.4, "one-shot HSE06": 437.5}, {"member": "Hf0.5Zr0.5O2", "note": "Its faces have over 11 μC/cm² of uncancelled charge.", "r²SCAN+rVV10": 510.9, "r²SCAN": 453.8, "PBEsol": 448.4, "LDA": 517.7, "one-shot HSE06": 450.9}], "agreement": {"margin": 3.0, "all methods": {"on_each_member's_sign": {"agree": 3, "disagree": 0}, "on_each_pair's_order": {"agree": 3, "disagree": 0}}, "r²SCAN against r²SCAN+rVV10": {"on_each_member's_sign": {"agree": 3, "disagree": 0}, "on_each_pair's_order": {"agree": 3, "disagree": 0}, "mean_difference": -57.1, "mean_absolute_difference_as_percent_of_the_mean_size": 11.2, "mean_absolute_difference_in_changes_between_members_as_percent_of_their_mean_size": 8.8}, "PBEsol against r²SCAN+rVV10": {"on_each_member's_sign": {"agree": 3, "disagree": 0}, "on_each_pair's_order": {"agree": 3, "disagree": 0}, "mean_difference": -62.7, "mean_absolute_difference_as_percent_of_the_mean_size": 12.3, "mean_absolute_difference_in_changes_between_members_as_percent_of_their_mean_size": 53.4}, "LDA against r²SCAN+rVV10": {"on_each_member's_sign": {"agree": 3, "disagree": 0}, "on_each_pair's_order": {"agree": 3, "disagree": 0}, "mean_difference": 7.07, "mean_absolute_difference_as_percent_of_the_mean_size": 1.8, "mean_absolute_difference_in_changes_between_members_as_percent_of_their_mean_size": 44.4}, "one-shot HSE06 against r²SCAN+rVV10": {"on_each_member's_sign": {"agree": 3, "disagree": 0}, "on_each_pair's_order": {"agree": 3, "disagree": 0}, "mean_difference": -60.2, "mean_absolute_difference_as_percent_of_the_mean_size": 11.8, "mean_absolute_difference_in_changes_between_members_as_percent_of_their_mean_size": 51.5}}}, {"quantity": "the film's gap, in eV", "methods_and_checks": ["Single points, in VASP unless another code is named, on r²SCAN+rVV10 structures that the learned potential PET-MAD searched, at 0 K with static nuclei. One-shot HSE06 is HSE06's energy and levels on r²SCAN+rVV10's orbitals, without self-consistency. The crystals' ionisation energies in HSE06, one-shot or self-consistent, against 9 from photoemission on oxides and GaN: 7% off on average (our mark is 10%), and 3 are too large in size; the changes between them are 71% off (mark 50%), and 24 of 27 go the right way. This missed our marks. A search with twice the effort, from another seed, found a lower form, by over 0.02 J/m², in 3 of 34 films with an ending or moved ions that keep their phase. The largest gain was 0.09 J/m², or 8% of their mean surface energy. The records give the forms so found, but a film with no such start may have missed as much. With hydrogen on the faces, the levels depend on which of several nearly tied arrangements is lowest. In 33 of our first 94 watered films with several forms, those within 0.1 eV of each other differed by over 0.5 eV in the vacuum's step, and by up to 1.9 eV, or 30% of an ionisation energy. One-shot gaps are wider than self-consistent ones by 10% in TiO2, 32% in CeO2, and within 5% of them in our other compounds that had both."], "members": [{"member": "HfO2", "r²SCAN+rVV10": 4.55, "one-shot HSE06": 5.7}, {"member": "ZrO2", "r²SCAN+rVV10": 4.15, "one-shot HSE06": 5.36}, {"member": "Hf0.5Zr0.5O2", "note": "Its faces have over 11 μC/cm² of uncancelled charge.", "r²SCAN+rVV10": 4.25, "one-shot HSE06": 5.48}], "agreement": {"margin": 0.05, "one-shot HSE06 against r²SCAN+rVV10": {"on_each_member's_sign": {"agree": 3, "disagree": 0}, "on_each_pair's_order": {"agree": 3, "disagree": 0}, "mean_difference": 1.2, "mean_absolute_difference_as_percent_of_the_mean_size": 27.7, "mean_absolute_difference_in_changes_between_members_as_percent_of_their_mean_size": 20.0}}}, {"quantity": "the crystal's ionisation energy through the film's faces, as their mean, in eV", "methods_and_checks": ["Single points, in VASP unless another code is named, on r²SCAN+rVV10 structures that the learned potential PET-MAD searched, at 0 K with static nuclei. One-shot HSE06 is HSE06's energy and levels on r²SCAN+rVV10's orbitals, without self-consistency. The crystals' ionisation energies in HSE06, one-shot or self-consistent, against 9 from photoemission on oxides and GaN: 7% off on average (our mark is 10%), and 3 are too large in size; the changes between them are 71% off (mark 50%), and 24 of 27 go the right way. This missed our marks. A search with twice the effort, from another seed, found a lower form, by over 0.02 J/m², in 3 of 34 films with an ending or moved ions that keep their phase. The largest gain was 0.09 J/m², or 8% of their mean surface energy. The records give the forms so found, but a film with no such start may have missed as much. With hydrogen on the faces, the levels depend on which of several nearly tied arrangements is lowest. In 33 of our first 94 watered films with several forms, those within 0.1 eV of each other differed by over 0.5 eV in the vacuum's step, and by up to 1.9 eV, or 30% of an ionisation energy. One-shot gaps are wider than self-consistent ones by 10% in TiO2, 32% in CeO2, and within 5% of them in our other compounds that had both."], "members": [{"member": "HfO2", "r²SCAN+rVV10": 6.67, "one-shot HSE06": 7.42}, {"member": "ZrO2", "r²SCAN+rVV10": 6.61, "one-shot HSE06": 7.35}, {"member": "Hf0.5Zr0.5O2", "note": "Its faces have over 11 μC/cm² of uncancelled charge."}], "agreement": {"margin": 0.05, "one-shot HSE06 against r²SCAN+rVV10": {"on_each_member's_sign": {"agree": 2, "disagree": 0}, "on_each_pair's_order": {"agree": 1, "disagree": 0}, "mean_difference": 0.745, "mean_absolute_difference_as_percent_of_the_mean_size": 11.2, "mean_absolute_difference_in_changes_between_members_as_percent_of_their_mean_size": 16.7}}}, {"quantity": "the energy of the change from the bare film, against free H2O at 0 K, in eV for each pair of charges", "methods_and_checks": ["Single points, in VASP unless another code is named, on r²SCAN+rVV10 structures that the learned potential PET-MAD searched, at 0 K with static nuclei. One-shot HSE06 is HSE06's energy and levels on r²SCAN+rVV10's orbitals, without self-consistency. It hasn't been checked against measurements. A search with twice the effort, from another seed, found a lower form, by over 0.02 J/m², in 3 of 34 films with an ending or moved ions that keep their phase. The largest gain was 0.09 J/m², or 8% of their mean surface energy. The records give the forms so found, but a film with no such start may have missed as much."], "members": [{"member": "HfO2", "r²SCAN+rVV10": -2.216, "r²SCAN": -2.085, "PBEsol": -1.91, "LDA": -2.095, "one-shot HSE06": -1.792}, {"member": "ZrO2", "r²SCAN+rVV10": -1.808, "r²SCAN": -1.691, "PBEsol": -1.472, "LDA": -1.63, "one-shot HSE06": -1.394}, {"member": "Hf0.5Zr0.5O2", "note": "Its faces have over 11 μC/cm² of uncancelled charge.", "r²SCAN+rVV10": -1.821, "r²SCAN": -1.696, "PBEsol": -1.53, "LDA": -1.699, "one-shot HSE06": -1.423}], "agreement": {"margin": 0.03, "all methods": {"on_each_member's_sign": {"agree": 3, "disagree": 0}, "on_each_pair's_order": {"agree": 2, "disagree": 0, "too_close_to_tell": 1}}, "r²SCAN against r²SCAN+rVV10": {"on_each_member's_sign": {"agree": 3, "disagree": 0}, "on_each_pair's_order": {"agree": 2, "disagree": 0, "too_close_to_tell": 1}, "mean_difference": 0.124, "mean_absolute_difference_as_percent_of_the_mean_size": 6.4, "mean_absolute_difference_in_changes_between_members_as_percent_of_their_mean_size": 3.4}, "PBEsol against r²SCAN+rVV10": {"on_each_member's_sign": {"agree": 3, "disagree": 0}, "on_each_pair's_order": {"agree": 2, "disagree": 0, "too_close_to_tell": 1}, "mean_difference": 0.311, "mean_absolute_difference_as_percent_of_the_mean_size": 16.0, "mean_absolute_difference_in_changes_between_members_as_percent_of_their_mean_size": 11.0}, "LDA against r²SCAN+rVV10": {"on_each_member's_sign": {"agree": 3, "disagree": 0}, "on_each_pair's_order": {"agree": 2, "disagree": 0, "too_close_to_tell": 1}, "mean_difference": 0.14, "mean_absolute_difference_as_percent_of_the_mean_size": 7.2, "mean_absolute_difference_in_changes_between_members_as_percent_of_their_mean_size": 14.0}, "one-shot HSE06 against r²SCAN+rVV10": {"on_each_member's_sign": {"agree": 3, "disagree": 0}, "on_each_pair's_order": {"agree": 2, "disagree": 0, "too_close_to_tell": 1}, "mean_difference": 0.412, "mean_absolute_difference_as_percent_of_the_mean_size": 21.1, "mean_absolute_difference_in_changes_between_members_as_percent_of_their_mean_size": 6.4}}}, {"quantity": "the mean surface stress, in N/m", "methods_and_checks": ["Single points, in VASP unless another code is named, on r²SCAN+rVV10 structures that the learned potential PET-MAD searched, at 0 K with static nuclei. One-shot HSE06 is HSE06's energy and levels on r²SCAN+rVV10's orbitals, without self-consistency. It hasn't been checked against measurements. A search with twice the effort, from another seed, found a lower form, by over 0.02 J/m², in 3 of 34 films with an ending or moved ions that keep their phase. The largest gain was 0.09 J/m², or 8% of their mean surface energy. The records give the forms so found, but a film with no such start may have missed as much."], "members": [{"member": "HfO2", "r²SCAN+rVV10": 2.68}, {"member": "ZrO2", "r²SCAN+rVV10": 2.89}, {"member": "Hf0.5Zr0.5O2", "note": "Its faces have over 11 μC/cm² of uncancelled charge."}]}, {"quantity": "the vacuum's level beside the polarisation's negative face, over that beside its positive one, in eV", "methods_and_checks": ["Single points, in VASP unless another code is named, on r²SCAN+rVV10 structures that the learned potential PET-MAD searched, at 0 K with static nuclei. One-shot HSE06 is HSE06's energy and levels on r²SCAN+rVV10's orbitals, without self-consistency. It hasn't been checked against measurements. A search with twice the effort, from another seed, found a lower form, by over 0.02 J/m², in 3 of 34 films with an ending or moved ions that keep their phase. The largest gain was 0.09 J/m², or 8% of their mean surface energy. The records give the forms so found, but a film with no such start may have missed as much. With hydrogen on the faces, the levels depend on which of several nearly tied arrangements is lowest. In 33 of our first 94 watered films with several forms, those within 0.1 eV of each other differed by over 0.5 eV in the vacuum's step, and by up to 1.9 eV, or 30% of an ionisation energy."], "members": [{"member": "HfO2", "r²SCAN+rVV10": -0.87, "r²SCAN": -0.88, "PBEsol": -0.8, "LDA": -0.78}, {"member": "ZrO2", "r²SCAN+rVV10": -0.79, "r²SCAN": -0.8, "PBEsol": -0.72, "LDA": -0.73}, {"member": "Hf0.5Zr0.5O2", "note": "Its faces have over 11 μC/cm² of uncancelled charge.", "r²SCAN+rVV10": -0.93, "r²SCAN": -0.94, "PBEsol": -0.86, "LDA": -0.85}], "agreement": {"margin": 0.05, "all methods": {"on_each_member's_sign": {"agree": 3, "disagree": 0}, "on_each_pair's_order": {"agree": 2, "disagree": 0, "too_close_to_tell": 1}}, "r²SCAN against r²SCAN+rVV10": {"on_each_member's_sign": {"agree": 3, "disagree": 0}, "on_each_pair's_order": {"agree": 3, "disagree": 0}, "mean_difference": -0.01, "mean_absolute_difference_as_percent_of_the_mean_size": 1.2, "mean_absolute_difference_in_changes_between_members_as_percent_of_their_mean_size": 0.0}, "PBEsol against r²SCAN+rVV10": {"on_each_member's_sign": {"agree": 3, "disagree": 0}, "on_each_pair's_order": {"agree": 3, "disagree": 0}, "mean_difference": 0.07, "mean_absolute_difference_as_percent_of_the_mean_size": 8.1, "mean_absolute_difference_in_changes_between_members_as_percent_of_their_mean_size": 0.0}, "LDA against r²SCAN+rVV10": {"on_each_member's_sign": {"agree": 3, "disagree": 0}, "on_each_pair's_order": {"agree": 2, "disagree": 0, "too_close_to_tell": 1}, "mean_difference": 0.0767, "mean_absolute_difference_as_percent_of_the_mean_size": 8.9, "mean_absolute_difference_in_changes_between_members_as_percent_of_their_mean_size": 21.4}}}, {"quantity": "the polar shift in the film's middle, as a percentage of the crystal's", "methods_and_checks": ["Single points, in VASP unless another code is named, on r²SCAN+rVV10 structures that the learned potential PET-MAD searched, at 0 K with static nuclei. One-shot HSE06 is HSE06's energy and levels on r²SCAN+rVV10's orbitals, without self-consistency. It hasn't been checked against measurements. A search with twice the effort, from another seed, found a lower form, by over 0.02 J/m², in 3 of 34 films with an ending or moved ions that keep their phase. The largest gain was 0.09 J/m², or 8% of their mean surface energy. The records give the forms so found, but a film with no such start may have missed as much. With hydrogen on the faces, the levels depend on which of several nearly tied arrangements is lowest. In 33 of our first 94 watered films with several forms, those within 0.1 eV of each other differed by over 0.5 eV in the vacuum's step, and by up to 1.9 eV, or 30% of an ionisation energy."], "members": [{"member": "HfO2", "r²SCAN+rVV10": 108.0}, {"member": "ZrO2", "r²SCAN+rVV10": 113.0}, {"member": "Hf0.5Zr0.5O2", "note": "Its faces have over 11 μC/cm² of uncancelled charge.", "r²SCAN+rVV10": 112.0}]}]}